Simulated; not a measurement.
{"formula": "Au4InSnSb2", "space_group": "I4/mmm", "property": "optical response and colour of a metal", "method": {"name": "r²SCAN", "program": "dft", "known_error": "In our tests on 21 metals, its reflectance near 633 nm missed the measured one by 4 percentage points in the median, but by 19 to 28 in copper, TiN and AuAl₂, and in an earlier test by 38 in VN."}, "notes": ["The spectrum is that of independent particles, without local fields or spin–orbit coupling. The free electrons' damping isn't calculated, but taken as 0.1 eV. The transitions between bands are smeared by 0.1 eV, and their lifetimes, which would smooth peaks and dips, are left out.", "A reflectance is a flat surface's at normal incidence, and the colour is that of its mirror reflection in daylight. They and ε are means over polarisations. The film is free-standing and has that mean ε, and the sunlight is AM1.5G. The sphere is far smaller than the wavelength, and a value for a range is a mean over photon energy. The dip is the lowest clear local minimum from 390 to 750 nm, and its place is only rough.", "r²SCAN puts the filled d bands of Au too high, so any transitions from them begin too low, in a true metal by some tenths of an eV.", "The lowest plasmon is taken as the first energy at which ε₁ rises through zero with an ε₂ under 2, or under 5 if that zero is sharp. The strongest peak of energy loss can lie far higher. Over 8 eV ε₁ often grazes zero, so the plasmon can be many eV wide, and another zero could have counted. Its energy hasn't been tested against measurement."], "structure": {"cell": {"a": 5.676, "c": 11.46}, "sites": [["Au", "4c", 0, 0.5, 0], ["Au", "4e", 0, 0, 0.2492], ["In", "2a", 0, 0, 0], ["Sn", "2b", 0, 0, 0.5], ["Sb", "4d", 0, 0.5, 0.25]], "relaxed_in": "r²SCAN", "starting_structure": "a calculated one from the Alexandria database"}, "values": {"unscreened_plasma_energy_of_free_electrons_eV": 8.63, "least_unscreened_plasma_energy_over_polarisations_eV": 8.15, "polarisation_of_plasmon_and_onset": "none, as they are those of the mean ε", "lowest_plasmon_eV": 10.13, "interband_onset_eV": null, "reflectance_percent": {"450 nm": 84, "550 nm": 82, "633 nm": 78, "650 nm": 77}, "permittivity_at_633_nm": {"ε1": -26, "ε2": 28}, "dip_in_reflectance": {"wavelength_nm": 660, "reflectance_percent": 77}, "interband_ε2": {"0.5 eV": 59, "0.75 eV": 37, "1 eV": 27, "1.25 eV": 27, "1.5 eV": 29, "2 eV": 26, "3 eV": 6.1, "5 eV": 3.2}, "plasmonic_quality_−ε1/ε2_at_633_nm": 0.93, "colour_CIELAB": {"L*": 93, "a*": -2, "b*": -1, "C*": 2}, "sunlight_absorbed_by_an_opaque_piece_percent": 16, "daylight_through_a_10_nm_film_percent": 14, "width_of_hyperbolic_range_eV": 0.0, "absorption_of_a_small_sphere_in_water_um2_per_um3": {"400 to 700 nm": 6.7, "700 to 1350 nm": 2.1}, "mean_interband_ε2_from_800_to_2500_nm": 33}, "ground_state": {"method": "r²SCAN", "program": "dft", "energy_above_hull_meV_per_atom": 39, "magnetic_order": "none"}, "notes_on_the_results": {"notes": ["The free electrons' plasma energy is 8.63 eV (8.9 across c and 8.2 along c). With the transitions between bands, the lowest plasmon lies at 10.13 eV, where the mean ε₁ rises through zero and ε₂, with the free electrons' part, is 1.2.", "Up to 8 eV, the mean ε₂ of the transitions between bands has a local peak of 3.1 at 4.9 eV. It is already over 1 at 0.3 eV, the lowest energy that is looked at, so no onset is given. A clear window, in which it stays under 1 just above the plasmon, is looked for only where the plasmon lies under 5 eV.", "At 633 nm, depending on the polarisation, it reflects 80% across c and 74% along c, a contrast of 6 points.", "The absorption of a small sphere of it in water has no strong, clear peak between 0.5 and 5 eV, but rises to 168 μm² per μm³ by 5 eV. The sphere's plasmon needs ε₁ near −3.5 and a small ε₂.", "The remaining notes are on the crystal's structure and ground state.", "The crystal's relaxation began in space group Fmmm with 8 atoms in the primitive cell, and ended within 0.03 Å of the higher symmetry of space group I4/mmm."]}, "run_times": {"this_property": ["r²SCAN single point with independent-particle optics (8 atoms, 400 k-points, 53 empty bands, k·p interpolation between the k-points): 30 min on 4 vCPUs (AMD EPYC)."]}}